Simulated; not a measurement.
{"series": "decomposition of an adsorbed fragment, as the top layers change (reaction: BH₂* → BH* + H*; crystal: Si; face: (001)-2×1; cover of the other sites: none; site: the two atoms of one dimer; other atom's group: H)", "what_changes": "the top layers", "about": "These values are gathered from the members' own records, and the series may have further members that aren't given here. A pair of members is compared in the methods that have both. The methods disagree on it if two put it in opposite orders, each by more than any stated margin, and it's otherwise too close to tell if one is within that margin. Signs are counted likewise. A percentage is null where the mean size is within the margin. Agreement between methods doesn't show that they're right.", "quantities": [{"quantity": "the barrier from the lowest earlier minimum on the surface to the saddle, in eV"}, {"quantity": "the largest rise on the whole way from the reactants to the products, any desorption included, in eV"}, {"quantity": "the reaction energy, in eV", "methods_and_checks": ["Plane-wave PAW DFT on slabs in the DFT code, with no zero-point terms. A learned potential proposed the structures, r²SCAN+rVV10 converged them, and any other method is a single point on those. This sort of step missed our check against measurements. Against a barrier that we estimated from the measured lifetime of SiH₃ on Si(001) and an assumed prefactor, with zero-point terms added and the lowest of our mechanisms, r²SCAN+rVV10 was 0.34 eV too low (36% of its size). On the same structures the error was 0.34 eV (37%) in HSE06-D3(BJ), 0.53 eV (56%) in rev-vdW-DF2, 0.40 eV (43%) in RPBE. RPBE has no dispersion term, so can put a state that dispersion binds, as it does a large adsorbed molecule, far too high. The methods' agreement is therefore also counted without it."], "members": [{"member": "the crystal's own, at the two atoms of one dimer (Si–BH₂ and Si–H)", "note": "Its own record lists a doubt. In one of its states a bare dimer is flat, and the methods disagree on what that costs.", "r²SCAN+rVV10": -0.77, "HSE06-D3(BJ)": -0.69, "rev-vdW-DF2": -0.63, "RPBE": -0.64}, {"member": "with its top layer of Ge, at the two atoms of one dimer (Ge–BH₂ and Ge–H)", "note": "Its own record lists a doubt.", "r²SCAN+rVV10": -0.38, "HSE06-D3(BJ)": -0.23, "rev-vdW-DF2": -0.15, "RPBE": -0.09}], "agreement": {"margin": 0.03, "all methods but RPBE": {"on_each_member's_sign": {"agree": 2, "disagree": 0}, "on_each_pair's_order": {"agree": 1, "disagree": 0}}, "all methods": {"on_each_member's_sign": {"agree": 2, "disagree": 0}, "on_each_pair's_order": {"agree": 1, "disagree": 0}}, "HSE06-D3(BJ) against r²SCAN+rVV10": {"on_each_member's_sign": {"agree": 2, "disagree": 0}, "on_each_pair's_order": {"agree": 1, "disagree": 0}, "mean_difference": 0.115, "mean_absolute_difference_as_percent_of_the_mean_size": 20.0, "mean_absolute_difference_in_changes_between_members_as_percent_of_their_mean_size": 17.9}, "rev-vdW-DF2 against r²SCAN+rVV10": {"on_each_member's_sign": {"agree": 2, "disagree": 0}, "on_each_pair's_order": {"agree": 1, "disagree": 0}, "mean_difference": 0.185, "mean_absolute_difference_as_percent_of_the_mean_size": 32.2, "mean_absolute_difference_in_changes_between_members_as_percent_of_their_mean_size": 23.1}, "RPBE against r²SCAN+rVV10": {"on_each_member's_sign": {"agree": 2, "disagree": 0}, "on_each_pair's_order": {"agree": 1, "disagree": 0}, "mean_difference": 0.21, "mean_absolute_difference_as_percent_of_the_mean_size": 36.5, "mean_absolute_difference_in_changes_between_members_as_percent_of_their_mean_size": 41.0}}}]}